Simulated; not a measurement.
{"formula": "SrRu4Sn6", "space_group": "I-42m", "property": "orbital make-up of the electronic states", "method": {"name": "r²SCAN, with Löwdin's projections of the states", "program": "our DFT code", "known_error": "In our tests on 61 crystals, our DFT code and VASP agreed within 0.05 eV on a centre and 1 point on a share nine times in ten, but another choice of orbitals often changes a share by 10 to 60% of itself, and typically moves a centre by 0.1 eV, or by 0.3 for an early metal's d and 0.7 for a metal's p."}, "notes": ["Our DFT code projects the states on free atoms' orbitals, made orthogonal by Löwdin's method, and our own script averages over energy, so counts and shares are approximate.", "A shell's centre is the mean energy of the middle 80% of its filled states, over all its element's atoms, and its marks are the means around their 10% and 90% points. Its count includes its share of the bonds, so a formally empty shell has one too.", "Energies are from the Fermi level, and states are counted down to −12 eV, or −17 for Sn 5s and Sn 5p. A shell may have gaps between its marks, so its centre is a mean and needn't be a level. Weight in a distant band can pull a mark far out, and the centre too.", "Densities of states are of both spins, and are converged to about 5%, except beside narrow peaks and in dips. Those at the Fermi level are averaged over about 0.1 eV, so beside a steep edge they take in its tail.", "The rest of the states lies in shells that aren't named, such as most elements' outer s, or in no orbital, as between the atoms. Most metals' empty p shells aren't projected on, so their neighbours' counts and shares take in part of that weight.", "The empty d shell of Sr is projected on for the shares, and not for the counts.", "The d shell of Sr is wide enough to take in part of the neighbours' states, so its weight at the Fermi level can be too high.", "These states are calculated without spin–orbit coupling, which would split Sn 5p."], "structure": {"cell": {"a": 6.95, "c": 9.82}, "sites": [["Sr", "2a", 0, 0, 0], ["Ru", "8i", 0.163, 0.163, 0.4171], ["Sn", "4c", 0, 0.5, 0], ["Sn", "8i", 0.1822, 0.1822, 0.7052]], "relaxed_in": "r²SCAN", "starting_structure": "a calculated one, made by putting other elements into a structure from the Materials Project or the Crystallography Open Database and relaxing it with the learned potential PET-OMat"}, "values": {"filled_shells": {"Ru 4d": {"electrons_per_atom": 7.6, "centre_eV": -1.89, "lower_mark_eV": -4.3, "upper_mark_eV": -0.4}, "Sn 5s": {"electrons_per_atom": 1.4, "centre_eV": -7.13, "lower_mark_eV": -9.1, "upper_mark_eV": -2.8}, "Sn 5p": {"electrons_per_atom": 2.5, "centre_eV": -2.65, "lower_mark_eV": -6.2, "upper_mark_eV": -0.6}}, "states_at_the_fermi_level_per_eV_per_atom": 0.54, "mean_states_per_eV_per_atom_in_ranges_from_the_fermi_level": {"−1.5 to 0 eV": 1.19, "−0.3 to 0 eV": 0.79, "0 to 0.3 eV": 0.61, "0 to 1.5 eV": 0.27}, "shares_at_the_fermi_level_percent": {"Ru 4d": 59, "Sn 5p": 29, "Sr 4d": 6, "Sn 5s": 3, "the rest": 4}, "states_at_the_fermi_level_per_eV_per_atom_of_its_element": {"Sr 4d": 0.35, "Ru 4d": 0.88, "Sn 5s": 0.025, "Sn 5p": 0.29}}, "ground_state": {"method": "r²SCAN", "program": "our DFT code", "energy_above_hull_meV_per_atom": 0, "magnetic_order": "none"}, "notes_on_the_results": {"notes": ["Within 1.5 eV of the Fermi level the density of states, per eV and atom and averaged over about 0.1 eV, is highest (1.51) at −1.05 eV. It stays above half of that from −2.43 to −0.18 eV, which reaches beyond those 1.5 eV. Unaveraged, it is under 0.002, as in a gap or a very light band, from about +0.34 to +0.79 eV."]}, "run_times": {"this_property": ["Our DFT code, r²SCAN single point with density of states, 2 runs (11 atoms, 7×7×7 k-mesh, 14×14×14 k-mesh for the density of states): 63 to 64 s each on 16 vCPUs (AMD EPYC).", "Of these, the runs added for the analysis of the shells (methods run: r²SCAN) used 17 vCPU-minutes.", "Of these, the runs added for the analysis of the Fermi level (methods run: r²SCAN) used 17 vCPU-minutes.", "A calculation may also rest on runs that weren't added for it."]}}